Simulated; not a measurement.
{"formula": "KNaSiF6", "space_group": "Pnma", "property": "large polarons", "method": {"name": "r²SCAN, by Fröhlich's model and Feynman's solution of it, from the band masses, the Born charges and the vibrations at Γ", "program": "dft", "known_error": "In our tests on six simple semiconductors and halides, the electrons' coupling lay within 20% of the value that follows from measurements in five (listed by Devreese, arXiv:cond-mat/0004497) and was half of it in CuCl (whose measured phonon we took from memory), and holes, edges of d or f bands and compounds of Pb, Bi or Po weren't tested."}, "notes": ["Masses are in electron masses, at the polar phonons' energy from each band edge, and α is the Fröhlich coupling. The model leaves out short-range forces, which can trap a carrier whatever its α.", "The remaining notes are on the crystal's structure and ground state.", "The gap of a halide in r²SCAN is typically 25 to 35% too narrow, by our tests."], "caution": "Some of these results are doubtful; see the notes after them.", "structure": {"cell": {"a": 9.34, "b": 5.397, "c": 9.606}, "sites": [["K", "4c", 0.0216, 0.25, 0.1744], ["Na", "4c", 0.3754, 0.25, 0.9486], ["Si", "4c", 0.2298, 0.25, 0.5781], ["F", "4c", 0.1096, 0.25, 0.4424], ["F", "4c", 0.3479, 0.25, 0.7112], ["F", "8d", 0.1307, 0.0269, 0.654], ["F", "8d", 0.1754, 0.5273, -0.0056]], "relaxed_in": "r²SCAN", "starting_structure": "a measured one from the Crystallography Open Database"}, "values": {"electron_frohlich_coupling": null, "electron_polaron_binding_meV": null, "electron_polaron_mass_m_e": null, "hole_frohlich_coupling": null, "hole_polaron_binding_meV": null, "hole_polaron_mass_m_e": null, "mean_longitudinal_polar_phonon_meV": null}, "ground_state": {"method": "r²SCAN", "program": "dft", "energy_above_hull_meV_per_atom": 6, "magnetic_order": "none"}, "notes_on_the_results": {"notes": ["A vibration at Γ is imaginary, at 53i cm⁻¹, so the crystal would distort. That vibration's kinetic energy is 95% F.", "ε∞ is 1.82. What follows is for the undistorted crystal, and leaves out any vibration that stays imaginary with the long wave's own field. By the others, 1/ε∞ − 1/ε₀, as a mean over directions, is 0.402. The longitudinal polar modes that screen most lie between 8 and 102 meV. One mean stands for them only roughly. Of all this, only ε∞ counts as a value.", "Electrons, at Γ: the conductivity mass is 0.59, and α uses ⟨√m⟩² = 0.59. Summed over the polar modes, α is 6.84, and with a mean phonon of 34 meV the length √(ħ/2mω) is 13.9 Å. The polaron is bound by 265 meV, and its mass is 7.4. The polaron's binding and mass are unsure, since so strongly coupled a carrier may well trap itself and hop, which a large polaron's model doesn't describe. None of these numbers for the electrons counts as a value, since the crystal would distort.", "Holes, at Γ: their bands are flat in some direction, so they have no mass, and the model doesn't apply."]}, "run_times": {"this_property": ["r²SCAN DFPT Γ-point phonons, permittivity and Born charges with their ground state (36 atoms, 24 k-points, further k-points of its own for the field's response): 1.9 min on 16 vCPUs (Intel Xeon).", "r²SCAN single point with band energies, 4 runs (36 atoms, 24 k-points): from 8 s (bands at 11 k-points) to 18 s (bands at 25 k-points) on 16 vCPUs, summing to 58 s.", "Together these used 45 vCPU-minutes."]}}